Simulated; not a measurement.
{"formula": "La4FeIn", "space_group": "Immm", "property": "magnetic ground state among collinear orders", "method": {"name": "r²SCAN", "program": "dft", "known_error": "On metals of V to Ni other than oxides and halides in our tests, it told rightly whether a magnet has a net moment or is an antiferromagnet in 82 of 96, made strong magnets' net moments 14% too large on average, and gave moments to 13 of 22 that have no magnetic order. Its competing phases and elements may have used any of our builds. Put on one zero, their energies agreed within 0.13 meV per atom in nine of ten, but about one magnetic run in fifty ended in another state."}, "notes": ["The moments are spins alone, and a site's is that within a sphere whose radius is about 0.4 of its atom's shortest bond.", "A label such as La1 counts that element's sites, in the structure's order.", "r²SCAN puts the magnetic metals Cr, Fe and Co too low in energy beside many of their compounds, so one that has been made can seem unstable, most of all where that element is among its competing phases.", "Plain r²SCAN's moments in the antiferromagnetic metals that we tested were about right where the measured ones are large, but 1 to 2 μB too high where those are about 2 μB or less. Plain r²SCAN also gives moments, small or large, to many metals that have no magnetic order."], "caution": "Some of these results are doubtful; see the notes after them.", "structure": {"cell": {"a": 6.14, "b": 7.405, "c": 16.025}, "sites": [["La", "4g", 0, 0.2811, 0], ["La", "4i", 0, 0, 0.188], ["La", "8l", 0, 0.237, 0.3802], ["Fe", "4e", 0.3093, 0, 0], ["In", "4j", 0.5, 0, 0.3047]], "relaxed_in": "r²SCAN", "starting_structure": "a guess, made by putting other elements into a known structure and scaling its cell"}, "values": {"magnetic_order": "antiferromagnetic", "kind_of_order_is_decided_in_this_method": true, "net_moment_μB_per_formula_unit": 0.0, "site_moments_μB": {"La1": [0.12, -0.12], "La3": [0.15, -0.15], "La2": [0.2, -0.2], "Fe": [2.24, -2.24]}, "list_of_orders": [{"order": "the ground state's order (spins opposed in none of the Fe–Fe pairs at 2.34 Å, none at 3.80 Å, none at 7.40 Å and all at 8.86 Å)", "energy_meV_per_magnetic_atom": -7.2}, {"order": "spins opposed in none of the Fe–Fe pairs at 2.34 Å, none at 3.80 Å, all at 7.40 Å and half at 8.86 Å", "energy_meV_per_magnetic_atom": -5.7}, {"order": "parallel spins", "energy_meV_per_magnetic_atom": 0}, {"order": "spins opposed in none of the Fe–Fe pairs at 2.34 Å, all at 3.80 Å, none at 7.40 Å and half at 8.86 Å", "energy_meV_per_magnetic_atom": 0.7}, {"order": "spins opposed in all of the Fe–Fe pairs at 2.34 Å, none at 3.80 Å, all at 7.40 Å and half at 8.86 Å", "energy_meV_per_magnetic_atom": 181}]}, "ground_state": {"method": "r²SCAN", "program": "dft", "energy_above_hull_meV_per_atom": 79}, "notes_on_the_results": {"notes": ["By their coarse meshes of k-points, the list's energies can be several meV off.", "The crystal's relaxation began in space group C2/c with 12 atoms in the primitive cell, and ended within 0.03 Å of the higher symmetry of space group Immm.", "Spins are parallel out to 8.48 Å, and opposed in all of the Fe–Fe pairs at 8.86 Å and in all at 9.35 Å. The spins form alternating (001) layers, 8.0 Å apart.", "This is the lowest state found from 30 collinear starts. The list's distances and energies, per Fe, are from rougher runs with fewer k-points, on one structure close to the final one. With the two compared states relaxed and with the full k-points, this state lies 5.3 meV per Fe below parallel spins. The list leaves out further states, from +12.9 up.", "Parallel spins gain 242 meV per Fe by a distortion that changes the crystal's symmetry, to which an opposed order led, and the comparison allows for that."]}}